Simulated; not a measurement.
{"formula": "Pb8O5(AsO4)2", "space_group": "C2/m", "property": "spin–orbit splittings at the band edges", "method": {"name": "r²SCAN with spin–orbit coupling", "program": "dft", "known_error": "In our tests on 11 semiconductors with no atom heavier than tellurium, r²SCAN's split-off energies were typically 5% under the measured ones (in Carrier and Wei, arXiv:cond-mat/0403409), while its gaps are usually too narrow, and its spin splittings have had only one test against measurement (Sakano et al., arXiv:1205.3005)."}, "notes": ["The bands, and so the gap, were made self-consistent with spin–orbit coupling, with no atom moved.", "The crystal has an inversion, which with time reversal keeps every level twofold, so no band's spins are split.", "Coordinates of k are in the reciprocal axes of the conventional cell.", "The remaining notes are on the crystal's structure and ground state.", "The gap in r²SCAN is typically 20 to 30% too narrow, by our tests.", "With spin–orbit coupling a gap in r²SCAN is usually too narrow, so it needn't be nearer the real one than the gap without."], "caution": "The crystal's structure or ground state is in some doubt; see the notes after the results.", "values": {"r²SCAN_gap_without_the_coupling_eV": 2.6, "r²SCAN_gap_with_the_coupling_eV": 2.46, "valence_top_at": "near k = (0, 0.67, 0.5)", "conduction_bottom_at": "Γ", "valence_spin_splitting_meV": 0, "valence_spin_splitting_coefficient_α_eV_Å": 0, "conduction_spin_splitting_meV": 0, "conduction_spin_splitting_coefficient_α_eV_Å": 0}, "structure": {"cell": {"a": 10.846, "b": 10.513, "c": 14.744, "beta": 98.08}, "sites": [["Pb", "4i", 0.0679, 0, 0.217], ["Pb", "4i", 0.1729, 0, 0.6168], ["Pb", "4i", 0.2386, 0, 0.9831], ["Pb", "4i", 0.4271, 0, 0.8009], ["Pb", "8j", 0.0856, 0.2536, 0.4027], ["Pb", "8j", 0.1905, 0.233, 0.7957], ["As", "4g", 0, 0.2469, 0], ["As", "4i", 0.3432, 0, 0.4048], ["O", "4i", 0.1878, 0, 0.367], ["O", "4i", 0.2286, 0, 0.8337], ["O", "4i", 0.3621, 0, 0.5205], ["O", "8j", 0.0318, 0.1409, 0.7093], ["O", "8j", 0.0747, 0.1532, 0.931], ["O", "8j", 0.0974, 0.3674, 0.6388], ["O", "8j", 0.1046, 0.338, 0.067], ["O", "8j", 0.1869, 0.3586, 0.3052]], "relaxed_in": "r²SCAN", "starting_structure": "a measured one from the Crystallography Open Database"}, "ground_state": {"method": "r²SCAN", "program": "dft", "energy_above_hull_meV_per_atom": 0, "magnetic_order": "none"}, "notes_on_the_results": {"notes": ["Without the coupling, neither edge is a threefold level that lies clear of the other bands, so no split-off energy is given.", "The remaining notes are on the crystal's structure and ground state.", "The ground state's band edges weren't searched for again with spin–orbit coupling, so its gap with that may be too wide."]}, "run_times": {"this_property": ["r²SCAN+SOC single point with band energies (46 atoms, 16 k-points, with a search for the band edges over many further k-points): 57 s on 16 vCPUs (AMD EPYC)."]}}